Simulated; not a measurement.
{"title": "A matched pair for the selective deposition of Mo: Mo(CO)₆, with no inhibitor, on Mo(110) and on fluorinated SiO₂", "precursor": "Mo(CO)₆ [hexacarbonylmolybdenum]", "co-reactant": "H₂ [hydrogen]", "series": ["Selective deposition: each precursor, with no inhibitor, on two surfaces. The first is bare Mo(110), and the second is amorphous SiO₂ with 4.1 F per nm²", "Selective deposition: Mo(CO)₆ [hexacarbonylmolybdenum], with no inhibitor, on two surfaces. The first is bare Mo(110), and the second is each member in turn"], "method": "Plane-wave PAW DFT, on periodic slabs. Learned potentials quenched any glass and proposed the poses and paths, and r²SCAN+rVV10 refined the lowest, so it gives the structures, bond lengths and charges. The other functionals' energies are single points on those structures, with hybrids only where the slab has a gap. A lower pose or path may exist, and only a few sorts of first reaction were searched.", "known_errors": "Such calculations failed our test of whether they predict a measured selectivity. A kinetic rule, which we fixed beforehand, turned their energies into a call of growth on one surface, on the other, or with no selectivity. It was right for 22 of 50 published cases (44%), where always saying “no selectivity” is right for 25. Of the 25 selective cases it got 6 and had 3 backwards, and it called 9 of the other 25 selective. Where all the functionals agreed it was right for 19 of 38. On 24 further cases it got 11, as does that same guess. This tests the slabs, the energies and that rule together, and says nothing of any one energy's accuracy. The simpler comparisons of rates that are given here weren't tested themselves, and neither they nor the methods' agreement should be read as a forecast of whether or where a film grows. Each surface is one small, ideal patch, which is taken to stay as it is. A rate is that of the most reactive site that was found, however scarce, so a face with few such sites can seem as reactive as one with many. Steps, grain boundaries, dirt, later reactions, the precursor's decomposition in the gas and the growth of nuclei are left out, so a ratio of first steps' rates isn't a film's selectivity. This method's transition states missed our check against measurements: r²SCAN+rVV10 put 18 of 19, mostly of small molecules on silicon and metals, lower against the gas than experiments do, and was off by 0.38 eV on average (76% of their mean size, or 3.7 decades in a rate at 250 °C), and rev-vdW-DF2 by 0.30 eV (59%). A second check judged r²SCAN+rVV10's mean errors by pass marks that we fixed beforehand. Its measurements are mostly of small molecules, and its desorptions mostly of weakly bound ones, near 200 K. The 55 free-energy barriers to desorption from metals were 22% off, mostly too high, which passes, but is no better than guessing one value for all (rev-vdW-DF2 was 30% off, mostly too low, and misses). Without Au and Ag r²SCAN+rVV10's error is 32%, which would miss. The 31 on bare oxides and graphite were 18% off, which passes (rev-vdW-DF2 was 29% off, and misses). The 20 prefactors of desorption were 1.5 decades off, mostly too high, which only just passes, but is no better than guessing one value for all. The 16 free-energy barriers to a first reaction on metals were 26% off, mostly too low, which misses (rev-vdW-DF2 was 26% off, mostly too low, and misses). The 14 free-energy barriers to a layer's decomposition on metals were 51% off, mostly too high, which misses, and is no better than guessing one value for all (rev-vdW-DF2 was 50% off, and misses). The worst was four times too high, in a perfect layer that left its fragments no free site, and 3 more layers gave no value. The 10 chances that a precursor reacts at a collision were 4.2 decades off, too high in 8, which misses, and is no better than guessing one value for all (rev-vdW-DF2 was 4.0 decades off, too high in 8, and misses). About half of those references are our estimates from the dose that saturates a face, whereas the calculation is for its best site. The 12 chances that H₂ or CH₄ reacts at a collision with a metal were 1.6 decades off, too high in 12, which passes (rev-vdW-DF2 was 1.0 decades off, too high in 10, and passes). The 43 full layers' densities were 27% off, which misses. On metals the outcome was right for 42 of 43 molecules that react on heating, and 18 of 27 that leave whole, which misses. Another 5 of its slowest cases hadn't ended. No rate was checked for a precursor of Mo, Ru or Hf, on a native oxide, or for any precursor on a layer. The fluorinated SiO₂ slab isn't in its lowest form. The values here count from the slab as it was prepared, unless they say otherwise.", "definitions": "Energies are electronic ones, in eV, with no zero-point term. A binding energy, a top and a reaction energy count from the surface and the molecule apart, and are negative where they lie lower. A reaction's top is its highest saddle, or what stands in for one, and its products may lie higher still. Its barrier is that top above the whole molecule's bound state, as it's given. No barrier was searched between that state and the gas or a path's start, so the desorption barrier is taken as the binding's size. A reaction's values are those of the site where its path was followed, and its product may lie lower at another. A table of the fastest reaction's rates takes each method's own fastest at each temperature. A star marks what is bound to the surface, and ·H a molecule or ligand that has taken up a hydrogen.", "rates": {"about": "Rates are by transition-state theory, from each named method's energies on r²SCAN+rVV10's structures, with a value for each temperature. The spread is the range of the methods' logarithms. rev-vdW-DF2 and optB88-vdW are close kin, so their agreement shows little. Gases are ideal, with their translation, rigid rotation, symmetry number and spin. Calculated vibrations are r²SCAN+rVV10's harmonic ones, of the whole molecule and of the surface's light atoms that it engages. A small imaginary one counts as real, and any under 50 cm⁻¹ is raised to that. Every site is taken to cover 0.2 nm², to match the calculated one, to ignore its neighbours and to trap each molecule that strikes it while it's empty. Desorption follows from that by detailed balance. “At once” marks a constant over kT/h, about 10¹³ s⁻¹, where this theory fails and no spread is given. A reaction's rate is how fast an unreacted site is converted for good, if that were its only reaction. A product can fall back until its by-product leaves, or until a further step uses it up, which is assumed to take a second. Only the time that a site spends unreacted is counted, so a rate can exceed that step's. An H atom that splits off an arriving molecule on a metal is assumed not to return. The rate includes the wait for a molecule, so it can't exceed the collisions, and methods that all reach that limit may still differ on the barrier. Tunnelling, other conformers and a weakly bound molecule's free gliding are left out, so the spread isn't the whole error. These are single steps on an ideal face, and not rates of growth.", "celsius": [150, 250, 350], "pressures_Pa": {"precursor": 10, "co-reactant": 100}}, "surfaces": {"Mo(110)": {"is": "bare Mo(110)", "work_function_eV": {"r²SCAN+rVV10": 4.74}}, "fluorinated SiO₂": {"is": "amorphous SiO₂ with 4.1 F per nm²", "note": "This is one patch of 1.5 nm² of one glass, whose sites differ from each other and from other patches'. It has strained small rings, and hollows about 5 Å deep. Its highest filled level lies at its back.", "slab's_band_edges_from_the_vacuum_eV": {"r²SCAN+rVV10": {"highest_filled": -8.84, "lowest_empty": -2.34}, "HSE06-D3(BJ)": {"highest_filled": -9.82, "lowest_empty": -2.16}}}}, "precursor_on_the_clean_surfaces": {"Mo(110)": {"cell": "1.12 nm², 64 atoms before the gas, 3×3 k-points and 540 eV", "doubts": ["Some of these results are doubtful; see the notes after them."], "whole_molecule": {"held_by": "9 bonds between its C and the face's Mo, 4 bonds between its Mo and the face's Mo and 5 bonds between its O and the face's Mo", "shortest_distances_Å": {"its C to the face's Mo": 2.02, "its Mo to the face's Mo": 2.69, "its O to the face's Mo": 2.12}, "its_most_stretched_bond": "Mo–C, by 22%", "bader_charge_of_the_bound_molecule_e": -3.18, "binding_energy_eV": {"r²SCAN+rVV10": -5.35, "rev-vdW-DF2": -4.77, "optB88-vdW": -4.51, "spread": "0.84 eV (16%)"}, "vibrations": "calculated", "desorption": {"log10_prefactor_per_second_at_250_C": 20.0, "log10_rate_constant_per_second": {"r²SCAN+rVV10": [-44.3, -32.0, -23.7], "rev-vdW-DF2": [-37.4, -26.4, -19.0], "optB88-vdW": [-34.3, -23.9, -16.9], "spread": [10.0, 8.1, 6.8]}}}, "fastest_reaction_by_r²SCAN+rVV10_at_250_C": {"equation": "Mo(CO)₆ → Mo(CO)₅* + CO*", "doubts": ["Some of these results are doubtful; see the notes after them."], "sort": "scission of its Mo–CO bond", "lengths_at_its_top_Å": {"Mo–C, parting": 2.7}, "bader_charge_of_the_gas's_atoms_at_its_end_e": -3.06, "barrier_eV": {"r²SCAN+rVV10": 0.04, "rev-vdW-DF2": 0.15, "optB88-vdW": 0.19, "spread": "0.15 eV"}, "top_eV": {"r²SCAN+rVV10": -5.31, "rev-vdW-DF2": -4.62, "optB88-vdW": -4.32, "spread": "0.99 eV (19%)"}, "reaction_energy_eV": {"r²SCAN+rVV10": -5.92, "rev-vdW-DF2": -5.3, "optB88-vdW": -5.03, "spread": "0.89 eV (15%)"}, "vibrations": "calculated", "log10_prefactor_per_second_at_250_C": 12.5, "notes_on_the_results": {"doubts": ["One of its bonds parts where no saddle was located, so its saddle is that of another stage.", "Its reaction energy is that of a lower form of the product, to which no way was calculated."]}}, "log10_rate_of_the_fastest_reaction_per_site_per_second": {"r²SCAN+rVV10": [4.2, 4.1, 4.1], "rev-vdW-DF2": [4.2, 4.1, 4.1], "optB88-vdW": [4.2, 4.1, 4.1], "spread": [0.0, 0.0, 0.0]}, "notes_on_the_results": {"doubts": ["The bound molecule has a bond far longer than in the gas (Mo–C, by 22%), so it's only loosely called whole."]}}, "fluorinated SiO₂": {"cell": "1.45 nm², 95 atoms before the gas, 1×1 k-points and 570 eV", "whole_molecule": {"held_by": "no bond or hydrogen bond, going by distances", "shortest_distances_Å": {"its O to the face's Si": 3.16}, "bader_charge_of_the_bound_molecule_e": 0.0, "binding_energy_eV": {"r²SCAN+rVV10": -0.66, "rev-vdW-DF2": -0.51, "optB88-vdW": -0.83, "HSE06-D3(BJ)": -0.74, "ωB97M-V": -0.68, "spread": "0.32 eV (48%)"}, "vibrations": "calculated", "desorption": {"log10_prefactor_per_second_at_250_C": 17.2, "log10_rate_constant_per_second": {"r²SCAN+rVV10": [10.7, 11.9, 12.8], "rev-vdW-DF2": [12.5, "at once", "at once"], "optB88-vdW": [8.6, 10.2, 11.3], "HSE06-D3(BJ)": [9.6, 11.1, 12.1], "ωB97M-V": [10.4, 11.7, 12.6], "spread": [3.9, null, null]}}}, "fastest_reaction_by_r²SCAN+rVV10_at_250_C": {"equation": "Mo(CO)₆ → Mo(CO)₅* + CO", "doubts": ["Some of these results are doubtful; see the notes after them."], "sort": "loss of its CO to the gas", "lengths_at_its_top_Å": {"Mo–C, parting": 3.42, "Mo–F, forming": 2.81}, "barrier_eV": {"r²SCAN+rVV10": 1.61, "rev-vdW-DF2": 1.6, "optB88-vdW": 1.58, "HSE06-D3(BJ)": 1.59, "ωB97M-V": 1.47, "spread": "0.14 eV (9%)"}, "top_eV": {"r²SCAN+rVV10": 0.95, "rev-vdW-DF2": 1.09, "optB88-vdW": 0.75, "HSE06-D3(BJ)": 0.84, "ωB97M-V": 0.79, "spread": "0.34 eV (36%)"}, "reaction_energy_with_the_by_product_in_the_gas_eV": {"r²SCAN+rVV10": 1.01, "rev-vdW-DF2": 1.12, "optB88-vdW": 0.85, "HSE06-D3(BJ)": 0.91, "ωB97M-V": 0.83, "spread": "0.29 eV (29%)"}, "desorption_barrier_of_the_by_product_eV": {"r²SCAN+rVV10": 0.13, "rev-vdW-DF2": 0.1, "optB88-vdW": 0.16, "HSE06-D3(BJ)": 0.14, "ωB97M-V": 0.13, "spread": "0.06 eV (46%)"}, "vibrations": "calculated", "log10_prefactor_per_second_at_250_C": 14.4, "notes_on_the_results": {"doubts": ["Its saddle is very loose, or another motion's."]}}, "log10_rate_of_the_fastest_reaction_per_site_per_second": {"r²SCAN+rVV10": [-11.1, -8.7, -7.1], "rev-vdW-DF2": [-12.8, -10.1, -8.3], "optB88-vdW": [-8.7, -6.8, -5.5], "HSE06-D3(BJ)": [-9.8, -7.7, -6.3], "ωB97M-V": [-9.2, -7.2, -5.9], "spread": [4.1, 3.3, 2.8]}}}, "co_reactant_on_the_clean_surface": {"Mo(110)": {"cell": "1.12 nm², 64 atoms before the gas, 3×3 k-points and 510 eV", "whole_molecule": {"held_by": "2 bonds between its H and the face's Mo", "shortest_distances_Å": {"its H to the face's Mo": 1.88}, "its_most_stretched_bond": "H–H, by 17%", "bader_charge_of_the_bound_molecule_e": -0.17, "binding_energy_eV": {"r²SCAN+rVV10": -0.5, "rev-vdW-DF2": -0.4, "optB88-vdW": -0.35, "spread": "0.15 eV (30%)"}, "vibrations": "calculated", "desorption": {"log10_prefactor_per_second_at_250_C": 14.5, "log10_rate_constant_per_second": {"r²SCAN+rVV10": [9.2, 10.2, 10.9], "rev-vdW-DF2": [10.3, 11.1, 11.7], "optB88-vdW": [10.9, 11.6, 12.1], "spread": [1.7, 1.4, 1.2]}}}, "fastest_reaction_by_r²SCAN+rVV10_at_250_C": {"equation": "H₂ → H* + H*", "sort": "scission of its H–H bond", "lengths_at_its_top_Å": {"H–H, parting": 1.06}, "bader_charge_of_the_gas's_atoms_at_its_end_e": -0.98, "barrier_eV": {"r²SCAN+rVV10": 0.05, "rev-vdW-DF2": 0.07, "optB88-vdW": 0.08, "spread": "0.03 eV"}, "top_eV": {"r²SCAN+rVV10": -0.45, "rev-vdW-DF2": -0.34, "optB88-vdW": -0.27, "spread": "0.18 eV (40%)"}, "reaction_energy_eV": {"r²SCAN+rVV10": -1.62, "rev-vdW-DF2": -1.41, "optB88-vdW": -1.33, "spread": "0.29 eV (18%)"}, "vibrations": "calculated"}, "log10_rate_of_the_fastest_reaction_per_site_per_second": {"r²SCAN+rVV10": [6.3, 6.2, 6.2], "rev-vdW-DF2": [6.3, 6.2, 6.1], "optB88-vdW": [6.2, 6.2, 6.1], "spread": [0.1, 0.0, 0.1]}}}, "comparison": {"about": "These are calculated steps on ideal slabs, and no forecast of whether or where a film grows, even where the methods agree. A rule that we built on such steps called 22 of 50 published cases of selective deposition rightly (44%), where always saying “no selectivity” gets 25. What follows comes from the same states as the rates above. The precursor's uptake is how often an empty site gains it for at least a second. Where the bound molecule stays that long, every collision is assumed to count, less any that a calculated saddle before that state turns back. Otherwise it's the collisions times the chance of its likeliest reaction that leaves its central atom there. It has a range where a product can fall back or carry that atom off, or where the whole molecule, if it ignored its neighbours, would fill most sites but leaves within a second, as the further step that uses that state up takes a second or no time. Where r²SCAN+rVV10 has a by-product leave within that second, its calculated exit is the further step, and gives no range.", "log10_of_the_precursor's_uptake_on_Mo(110)_over_that_on_fluorinated SiO₂": {"r²SCAN+rVV10": [15.3, 12.9, 11.3], "rev-vdW-DF2": [17.0, 14.3, 12.4], "optB88-vdW": [12.9, 10.9, 9.6], "spread": [4.1, 3.4, 2.8]}, "at_250_C": "By r²SCAN+rVV10, on Mo(110) the precursor binds by 5.4 eV and stays, and is assumed to be taken up at every collision, which is an upper limit, as any barrier on its way in is left out. On Mo(110) its bound state already has a bond far longer than in the gas, and so is partly reacted. On fluorinated SiO₂ the precursor is taken up by reacting (Mo(CO)₆ → Mo(CO)₅* + CO), at about 10^-9 s⁻¹. On fluorinated SiO₂ that reaction may have an easier way than the one that is given, so the rate may be too low. Its calculated uptake is at least tenfold faster on Mo(110) by all 3 methods."}, "run_times": {"about": "Measured hours of all the calculations that this pair draws on, most of which other records share. A card is a GPU.", "programs": ["dft", "dft", "PET-MAD-S 1.6.0", "simple-dftd3 1.7"], "r²SCAN+rVV10": {"core_hours": 251.9}, "rev-vdW-DF2": {"core_hours": 15.14}, "optB88-vdW": {"core_hours": 15.04}, "HSE06-D3(BJ)": {"core_hours": 8.18}, "ωB97M-V": {"core_hours": 15.27, "card_hours": 0.01}, "searches, and other runs": {"core_hours": 64.37, "card_hours": 0.05}}}